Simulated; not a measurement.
{"formula": "Zn4B6O12S", "space_group": "I-43m", "property": "band gap", "method": {"name": "HSE06, without phonons or spin–orbit coupling, but for the values that name the coupling", "program": "dft"}, "values": {"band_gap_eV": 6.54, "gap_type": "direct", "valence_top_at": "Γ", "conduction_bottom_at": "Γ", "least_direct_gap_eV": 6.54, "band_gap_with_spin_orbit_eV": 6.53}, "structure": {"cell": {"a": 7.622}, "sites": [["Zn", "8c", 0.1711, 0.1711, 0.1711], ["B", "12d", 0.25, 0.5, 0], ["O", "24g", 0.1429, 0.1429, 0.425], ["S", "2a", 0, 0, 0]], "relaxed_in": "r²SCAN", "starting_structure": "a measured one from the Crystallography Open Database"}, "ground_state": {"method": "r²SCAN", "program": "dft", "energy_above_hull_meV_per_atom": 0, "band_gap_eV": 5.37, "magnetic_order": "none"}, "notes_on_the_results": {"notes": ["The gap with spin–orbit coupling is HSE06's, less the 0.01 eV that the coupling takes from the gap in r²SCAN on this structure."], "on_the_method": {"known_error": "In our tests on 19 crystals other than halides to which it gave over 6 eV, HSE06 missed the measured gap, mostly an edge of absorption, by 0.65 eV on average, and was usually too narrow."}}, "run_times": {"this_property": ["HSE06 single point with band energies (23 atoms, 3×3×3 k-mesh, bands at 2 k-points): 24 s on 16 vCPUs (AMD EPYC).", "r²SCAN+SOC single point with band energies (23 atoms, 4×4×4 k-mesh, with a search for the band edges): 89 s on 16 vCPUs (AMD EPYC).", "Together these used 30 vCPU-minutes.", "Of these, the runs added for a study of the band edges with spin–orbit coupling used 24 vCPU-minutes."]}}